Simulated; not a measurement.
{"formula": "Rb2KTiBr6", "space_group": "Pmmn", "property": "electric field gradients and quadrupole couplings", "method": {"name": "r²SCAN+U+rVV10 (U = 1.4 eV on Ti)", "program": "dft", "known_error": "In our tests on 74 crystals, none a known magnet or with a U, 83 quadrupole couplings lay typically 10% from the measured ones, but small ones can be far off, and in four salts with nearly degenerate d orbitals Fe's Mössbauer splittings were mostly 1.6 to 3 times too large."}, "notes": ["The gradients are for atoms at rest. Vzz is the tensor's principal value of largest size. A coupling is the size of eQVzz/h, for the isotope's tabulated quadrupole moment Q (Stone, IAEA, INDC(NDS)-0833, 2021). A site's number counts its element's sites in the structure's order.", "The gradients are those of the magnetic state, whose order, uneven filling of the orbitals or slight distortion can give a site a gradient or an asymmetry that the structure's symmetry forbids. Where it makes a site's atoms differ, the largest is given. An NQR line leaves out the hyperfine field of that order, which would split it.", "The remaining notes are on the crystal's structure and ground state.", "In our tests on five chlorides and bromides, the gap in r²SCAN with a U was up to 1.5 eV too narrow.", "r²SCAN+U+rVV10 can choose the wrong magnetic order, or give one to a crystal that really has none.", "A U can give moments to a compound with one d electron that really has none, as it does the metal SrVO₃, and VO₂, whose ions really pair."], "caution": "The crystal's structure or ground state is in some doubt; see the notes after the results.", "structure": {"origin_choice": 2, "cell": {"a": 7.543, "b": 11.249, "c": 8.529}, "sites": [["Rb", "4e", 0.25, 0.0285, 0.1955], ["K", "2a", 0.25, 0.25, 0.7043], ["Ti", "2b", 0.25, 0.75, 0.7892], ["Br", "4e", 0.25, 0.5185, 0.7897], ["Br", "4f", 0.5057, 0.25, 0.4203], ["Br", "4f", 0.5141, 0.25, 0.9893]], "relaxed_in": "r²SCAN+U+rVV10 (U = 1.4 eV on Ti)", "starting_structure": "a calculated one from the Alexandria database"}, "values": {"sites": {"Rb": {"Vzz_1e21_V_per_m2": 1.57, "asymmetry": 0.25, "isotope": "87Rb", "quadrupole_coupling_size_MHz": 5.06, "highest_NQR_line_MHz": 2.55}, "K": {"Vzz_1e21_V_per_m2": 0.71, "asymmetry": 0.58, "isotope": "39K", "quadrupole_coupling_size_MHz": 1.04, "highest_NQR_line_MHz": 0.549}, "Ti": {"Vzz_1e21_V_per_m2": 8.62, "asymmetry": 0.07, "isotope": "49Ti", "quadrupole_coupling_size_MHz": 51.5, "highest_NQR_line_MHz": 11.0}, "Br1": {"Vzz_1e21_V_per_m2": 14.8, "asymmetry": 0.08, "Vzz_axis": "along b (towards a neighbouring Ti)", "isotope": "79Br", "quadrupole_coupling_size_MHz": 111, "highest_NQR_line_MHz": 55.4}, "Br2": {"Vzz_1e21_V_per_m2": 15.8, "asymmetry": 0.17, "Vzz_axis": "towards a neighbouring Ti", "isotope": "79Br", "quadrupole_coupling_size_MHz": 118, "highest_NQR_line_MHz": 59.2}, "Br3": {"Vzz_1e21_V_per_m2": 15.3, "asymmetry": 0.1, "Vzz_axis": "towards a neighbouring Ti", "isotope": "79Br", "quadrupole_coupling_size_MHz": 114, "highest_NQR_line_MHz": 57.2}}}, "ground_state": {"method": "r²SCAN+U+rVV10", "program": "dft", "energy_above_hull_meV_per_atom": 38, "magnetic_order": "ferromagnetic", "kind_of_order_is_decided_in_this_method": false}, "notes_on_the_results": {"notes": ["By Löwdin's projections, Br1's p orbital along the axis of Vzz holds 1.77 electrons, and the two across it 1.93 each on average; Br2's p orbital along the axis of Vzz holds 1.76 electrons, and the two across it 1.92 each on average; Br3's p orbital along the axis of Vzz holds 1.77 electrons, and the two across it 1.92 each on average. These counts move charge from anions to cations, so they compare only between sites with like neighbours, and to about 0.03 electron. In our tests an imbalance of under 0.2 electron followed the gradient poorly.", "The remaining notes are on the crystal's structure and ground state.", "The magnetic order is undecided, since the lowest states are too close to rank with confidence. The spins lie 7.5 Å or more apart and hardly couple, so they would be paramagnetic at all but the lowest temperatures.", "The gap depends on the order: in r²SCAN+U+rVV10 and on the same k-points, another state, with opposed spins and no net moment, has a gap that is 0.13 eV wider.", "The electrons with a U may settle in several states, and this is the lowest that a search found in this cell."]}, "run_times": {"this_property": ["r²SCAN+U+rVV10 single point with electric field gradients (20 atoms, 72 k-points, spin-polarised): 69 s on 16 vCPUs (Intel Xeon).", "r²SCAN+U+rVV10 single point (20 atoms, 72 k-points, spin-polarised): 47 s on 16 vCPUs (Intel Xeon).", "Together these used 31 vCPU-minutes."]}}